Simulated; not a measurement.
{"material": "amorphous SiO₂/largely crystalline HfO₂ with an oxide layer of 75% Mo and 25% Sc", "family": "dipole layers between amorphous silica and largely crystalline hafnia", "design": {"dopant": "Sc", "codopant": "Mo", "share": 75}, "added_cations_1e14_per_cm2": {"Mo": 5.44, "Sc": 1.81}, "method": "Learned potentials made this structure. NEP89 quenched the two films, and PET-MAD relaxed them, and then, with every mass set to 25 u, melted the middle of the stack at 5000 K, held it at 3200 K for 4.5 ps, cooled it to 1400 K in 9 ps and then to 100 K, and relaxed it. r²SCAN at 500 eV (PAW, Γ point, dipole correction) then relaxed it for up to 12 steps, towards 0.12 eV/Å. Atoms tagged 0 stayed where the potentials put them, and those tagged 2 moved as one body. The undoped stacks' and crystalline oxides' values were calculated beforehand in the DFT code, with the same PAW files. A threshold shift is the vacuum step of a blank, which is the same stack with a layer of HfO₂, less this stack's.", "check_against_measurements": "This method missed its check: for six elements, differences between mean shifts were 0.32 V off, where 0.25 was allowed and predicting no change gives 0.44. That supports a large change's direction, and not its size. The other quantities are unchecked. No measured shift was compared for Mo. Measured with Sc alone, in other stacks: −0.05 V for a whole film of its oxide, with fixed charge taken out (Adachi et al., ECS Transactions 11(4), 157, 2007).", "limits": "There is no silicon channel, gate metal or fixed charge, and the layer was put at the interface by hand. The potentials have no explicit long-range electrostatics. PET-MAD's energies favour large dipoles more than r²SCAN's do, so it probably exaggerates differences between layers. The slab's free faces can set its gap. The melt's height is fixed by an assumed volume for each oxide, which the added thickness mostly repeats.", "note": "This is one small glass. Its step scatters from glass to glass by 0.6 to 1.2 V, depending on the layer, so only the mean of many is a prediction. A state's shares are as the DFT code divides it among the atoms, and another division would give other shares.", "zero_of_the_shifts": "The blank only adds HfO₂ to HfO₂, which should shift nothing, yet its vacuum step lies 0.26 ± 0.05 V from that of the stack with no layer, for an unknown cause. So the zero of these shifts is unsure by about that much, and those from the blank were mostly more negative than the measured ones. This layer's mean shift is negative from the blank and positive from the stack with no layer, so the calculation doesn't show which way it moves a threshold.", "threshold_shift_of_all_cells_V": {"mean": -0.142, "standard_error": 0.07, "cells": 127, "mean_from_the_stack_with_no_layer": 0.121}, "r2SCAN": {"vacuum_step_hafnia_less_silica_eV": -0.244, "slab_gap_eV": 1.884, "highest_filled_state_shares": {"O": 0.95, "Si": 0.0, "Hf": 0.04, "Mo": 0.0, "Sc": 0.0}, "lowest_empty_state_shares": {"O": 0.37, "Si": 0.02, "Hf": 0.0, "Mo": 0.61, "Sc": 0.0}, "threshold_shift_V": -1.152, "largest_force_left_eV_per_angstrom": 0.079, "dopants": {"Mo": {"effective_coordination_number": 4.0, "oxygen_bond_angstrom": 1.789, "share_of_its_oxygens_on_Si": 0.24, "share_of_its_oxygens_on_Hf": 0.4}, "Sc": {"effective_coordination_number": 5.28, "oxygen_bond_angstrom": 2.082, "share_of_its_oxygens_on_Si": 0.18, "share_of_its_oxygens_on_Hf": 0.55}}, "Si_O_Si_bridges": 44, "oxygens_on_one_Si": 8, "O_O_bonds": 0}, "structure_from_the_learned_potentials": {"cell_angstrom": [10.5, 10.5, 30.0], "elements": "O O Si O Si O O O O O Si Si O O O O O O O Si O O Si O O O O O Si O O O O Si O Si O Si O O Si O O O Si O O O Si O Si Si Si Si Si O O O O O O O O O Si Si Si Si O Si O Si O O O Hf O O O O O O O Hf Hf O O O O O Hf Hf O O O O O O Hf Hf O O Hf O Hf O O Hf Hf O Hf Hf O O Hf O Hf O O Hf O O O O O O Hf O Hf O O Hf O O O Hf O Hf Hf O O Hf Hf O Mo O O O O O O O O O O Mo Mo O Mo O O O O Sc Sc Mo O O O Mo O O O", "tags": "11101100100001111100010011001010101110101001101101000000001100000111111121221212111222211121221111211111122112211222122221212222112211121122211211111111111111111111111111111", "positions_angstrom": [[1.257, 3.471, 11.527], [10.173, 4.705, 9.312], [2.398, 0.276, 9.277], [2.556, 7.418, 8.531], [0.644, 2.056, 10.963], [8.182, 0.295, 12.691], [2.048, 0.667, 7.704], [3.734, 3.728, 5.771], [1.439, 9.545, 9.702], [0.396, 8.59, 7.487], [4.088, 7.032, 8.181], [5.14, 9.681, 6.652], [4.251, 5.845, 7.094], [1.571, 2.668, 14.819], [4.252, 8.093, 11.435], [6.136, 2.014, 12.973], [0.051, 7.367, 9.601], [0.577, 5.897, 11.552], [7.866, 5.01, 7.382], [4.957, 4.532, 6.455], [5.914, 10.472, 7.854], [8.303, 10.451, 9.077], [1.022, 4.642, 8.344], [4.654, 8.32, 7.391], [7.251, 1.636, 10.646], [6.205, 8.889, 9.903], [7.579, 8.41, 7.682], [7.849, 2.363, 8.121], [9.768, 0.11, 13.045], [9.134, 9.117, 5.61], [0.211, 1.132, 12.2], [1.551, 3.405, 7.433], [7.048, 4.304, 9.756], [1.189, 8.236, 8.835], [0.336, 5.733, 14.522], [10.01, 6.025, 10.272], [9.5, 7.85, 15.456], [7.139, 3.821, 8.201], [4.56, 6.42, 17.321], [9.204, 5.132, 5.239], [1.867, 4.923, 11.119], [6.347, 9.361, 5.576], [3.873, 10.435, 5.979], [2.138, 4.924, 9.492], [7.214, 6.347, 14.701], [7.524, 7.031, 5.495], [5.924, 5.926, 11.626], [1.941, 1.533, 10.15], [2.306, 0.413, 6.121], [3.878, 10.264, 9.786], [7.704, 5.474, 5.833], [7.001, 9.549, 8.677], [0.225, 5.644, 5.626], [2.143, 3.384, 5.891], [7.676, 8.526, 6.057], [5.615, 3.677, 7.672], [6.231, 4.824, 5.427], [2.024, 1.841, 5.387], [4.746, 6.456, 9.505], [9.833, 2.033, 9.96], [0.423, 7.21, 5.17], [0.58, 5.734, 7.22], [1.295, 9.807, 5.455], [1.266, 4.502, 5.062], [0.193, 8.676, 5.895], [4.512, 6.506, 11.104], [7.249, 5.126, 11.128], [8.361, 1.531, 9.455], [8.52, 6.134, 10.846], [6.837, 0.892, 12.024], [9.3, 0.374, 19.318], [4.916, 9.424, 10.747], [9.264, 6.97, 23.104], [7.534, 0.301, 21.271], [7.514, 9.723, 24.877], [5.767, 8.434, 24.497], [3.975, 0.343, 21.258], [2.268, 4.45, 22.914], [6.214, 7.484, 15.318], [4.018, 2.04, 24.936], [10.317, 3.909, 16.576], [4.018, 3.089, 21.15], [2.282, 2.771, 19.312], [9.27, 3.191, 24.502], [0.516, 0.606, 23.403], [5.772, 4.442, 22.917], [0.52, 2.04, 24.931], [5.914, 0.121, 15.518], [0.556, 0.352, 21.217], [0.779, 1.457, 17.33], [9.265, 8.435, 24.496], [9.284, 9.559, 20.76], [4.011, 9.724, 24.872], [7.515, 7.282, 24.924], [3.997, 5.597, 21.254], [2.29, 0.254, 19.248], [5.821, 5.7, 19.425], [4.286, 9.008, 16.789], [7.516, 5.851, 23.397], [4.064, 1.702, 19.635], [9.392, 8.18, 18.991], [0.495, 3.081, 21.071], [5.787, 9.53, 20.782], [0.52, 5.605, 21.21], [2.291, 9.437, 20.817], [4.013, 7.284, 24.923], [4.016, 4.48, 24.869], [2.259, 4.17, 20.811], [0.426, 1.72, 19.524], [0.511, 9.725, 24.868], [4.014, 5.853, 23.397], [2.532, 9.837, 17.492], [7.522, 8.334, 20.802], [7.52, 2.038, 24.938], [4.016, 0.606, 23.409], [0.518, 4.481, 24.865], [7.554, 6.812, 19.531], [5.77, 9.693, 22.919], [2.267, 6.973, 23.099], [5.77, 3.188, 24.504], [2.269, 1.72, 23.115], [5.733, 0.361, 19.374], [5.766, 6.966, 23.107], [9.244, 5.667, 19.343], [2.263, 9.696, 22.914], [9.268, 4.445, 22.914], [2.269, 3.192, 24.5], [5.769, 1.717, 23.122], [4.005, 6.779, 19.601], [7.501, 3.08, 21.017], [9.267, 1.721, 23.118], [7.518, 0.603, 23.41], [9.296, 2.875, 19.215], [2.455, 8.211, 18.888], [10.029, 0.589, 14.604], [2.265, 8.436, 24.493], [4.021, 8.292, 20.979], [5.791, 4.183, 20.807], [0.515, 5.855, 23.392], [7.52, 4.479, 24.872], [9.26, 9.696, 22.917], [9.228, 4.182, 20.792], [0.547, 6.766, 19.496], [0.516, 7.285, 24.919], [5.563, 7.785, 17.048], [2.285, 5.642, 19.331], [5.598, 10.365, 11.863], [7.606, 4.103, 12.345], [2.27, 0.062, 15.515], [0.286, 6.532, 17.367], [0.585, 9.281, 17.158], [4.02, 1.138, 17.448], [6.186, 5.13, 14.306], [0.578, 8.305, 20.848], [3.259, 5.584, 11.663], [9.382, 8.656, 17.072], [5.619, 1.448, 16.515], [5.573, 8.171, 18.971], [6.82, 3.413, 13.964], [7.094, 1.676, 17.399], [8.442, 9.998, 16.779], [8.184, 5.585, 15.814], [8.051, 6.831, 13.442], [9.924, 7.286, 13.453], [7.519, 1.668, 19.522], [10.041, 5.491, 16.095], [10.218, 9.094, 12.844], [7.461, 7.532, 17.513], [8.248, 2.96, 14.695], [0.969, 1.286, 15.566], [7.55, 5.602, 21.273], [5.556, 2.873, 15.351], [5.64, 2.902, 19.228]]}, "structure_after_r2SCAN": {"cell_angstrom": [10.5, 10.5, 30.0], "elements": "O O Si O Si O O O O O Si Si O O O O O O O Si O O Si O O O O O Si O O O O Si O Si O Si O O Si O O O Si O O O Si O Si Si Si Si Si O O O O O O O O O Si Si Si Si O Si O Si O O O Hf O O O O O O O Hf Hf O O O O O Hf Hf O O O O O O Hf Hf O O Hf O Hf O O Hf Hf O Hf Hf O O Hf O Hf O O Hf O O O O O O Hf O Hf O O Hf O O O Hf O Hf Hf O O Hf Hf O Mo O O O O O O O O O O Mo Mo O Mo O O O O Sc Sc Mo O O O Mo O O O", "tags": "11101100100001111100010011001010101110101001101101000000001100000111111121221212111222211121221111211111122112211222122221212222112211121122211211111111111111111111111111111", "positions_angstrom": [[1.311, 3.498, 11.497], [10.19, 4.712, 9.323], [2.415, 0.278, 9.288], [2.556, 7.418, 8.531], [0.664, 2.092, 10.958], [8.243, 0.402, 12.825], [2.048, 0.667, 7.704], [3.734, 3.728, 5.771], [1.461, 9.543, 9.699], [0.396, 8.59, 7.487], [4.088, 7.032, 8.181], [5.14, 9.681, 6.652], [4.251, 5.845, 7.094], [1.818, 2.706, 14.935], [4.302, 8.127, 11.466], [6.191, 2.083, 13.038], [0.054, 7.377, 9.6], [0.629, 5.912, 11.528], [7.866, 5.01, 7.382], [4.957, 4.532, 6.455], [5.914, 10.472, 7.854], [8.298, 10.461, 9.068], [1.022, 4.642, 8.344], [4.654, 8.32, 7.391], [7.32, 1.647, 10.697], [6.216, 8.913, 9.913], [7.579, 8.41, 7.682], [7.849, 2.363, 8.121], [9.841, 0.25, 13.167], [9.134, 9.117, 5.61], [0.222, 1.248, 12.237], [1.551, 3.405, 7.433], [7.049, 4.312, 9.751], [1.189, 8.236, 8.835], [0.555, 5.889, 14.658], [10.03, 6.037, 10.289], [9.693, 7.979, 15.624], [7.139, 3.821, 8.201], [4.852, 6.563, 17.517], [9.204, 5.132, 5.239], [1.912, 4.95, 11.094], [6.347, 9.361, 5.576], [3.873, 10.435, 5.979], [2.163, 4.935, 9.462], [7.424, 6.423, 14.834], [7.524, 7.031, 5.495], [5.96, 5.952, 11.627], [1.95, 1.533, 10.154], [2.306, 0.413, 6.121], [3.899, 10.29, 9.825], [7.704, 5.474, 5.833], [7.001, 9.549, 8.677], [0.225, 5.644, 5.626], [2.143, 3.384, 5.891], [7.676, 8.526, 6.057], [5.615, 3.677, 7.672], [6.231, 4.824, 5.427], [2.024, 1.841, 5.387], [4.773, 6.5, 9.506], [9.865, 2.034, 9.932], [0.423, 7.21, 5.17], [0.58, 5.734, 7.22], [1.295, 9.807, 5.455], [1.266, 4.502, 5.062], [0.193, 8.676, 5.895], [4.556, 6.546, 11.109], [7.277, 5.14, 11.122], [8.379, 1.536, 9.465], [8.531, 6.15, 10.827], [6.899, 0.954, 12.106], [9.614, 0.527, 19.499], [4.958, 9.47, 10.788], [9.573, 7.133, 23.282], [7.84, 0.47, 21.435], [7.824, 9.886, 25.056], [6.076, 8.597, 24.676], [4.277, 0.506, 21.427], [2.578, 4.613, 23.093], [6.468, 7.56, 15.502], [4.328, 2.203, 25.115], [10.56, 4.008, 16.642], [4.316, 3.244, 21.328], [2.583, 2.939, 19.48], [9.58, 3.354, 24.681], [0.825, 0.769, 23.582], [6.082, 4.605, 23.096], [0.829, 2.203, 25.11], [6.208, 0.249, 15.694], [0.871, 0.511, 21.392], [1.071, 1.553, 17.475], [9.574, 8.598, 24.675], [9.587, 9.725, 20.944], [4.321, 9.887, 25.05], [7.825, 7.445, 25.103], [4.294, 5.758, 21.417], [2.588, 0.41, 19.415], [6.124, 5.88, 19.614], [4.539, 9.137, 16.948], [7.825, 6.014, 23.576], [4.364, 1.87, 19.809], [9.676, 8.332, 19.182], [0.804, 3.235, 21.252], [6.093, 9.702, 20.965], [0.827, 5.766, 21.38], [2.596, 9.603, 21.001], [4.323, 7.447, 25.102], [4.326, 4.642, 25.048], [2.563, 4.333, 20.988], [0.738, 1.882, 19.706], [0.821, 9.888, 25.047], [4.324, 6.016, 23.576], [2.78, 9.98, 17.661], [7.82, 8.5, 20.982], [7.83, 2.201, 25.117], [4.326, 0.769, 23.588], [0.827, 4.644, 25.044], [7.861, 6.974, 19.72], [6.079, 9.856, 23.098], [2.576, 7.135, 23.278], [6.08, 3.351, 24.683], [2.578, 1.883, 23.294], [6.036, 0.519, 19.539], [6.075, 7.129, 23.286], [9.541, 5.822, 19.535], [2.573, 9.859, 23.092], [9.578, 4.608, 23.093], [2.578, 3.355, 24.678], [6.079, 1.88, 23.301], [4.302, 6.942, 19.766], [7.802, 3.236, 21.182], [9.576, 1.884, 23.297], [7.827, 0.766, 23.589], [9.613, 3.036, 19.391], [2.753, 8.376, 19.047], [10.204, 0.73, 14.705], [2.574, 8.599, 24.672], [4.328, 8.454, 21.139], [6.089, 4.348, 20.985], [0.825, 6.018, 23.571], [7.83, 4.642, 25.051], [9.57, 9.858, 23.096], [9.533, 4.336, 20.975], [0.843, 6.916, 19.67], [0.826, 7.448, 25.098], [5.837, 7.939, 17.229], [2.581, 5.811, 19.5], [5.676, 10.402, 11.893], [7.653, 4.141, 12.336], [2.464, 0.126, 15.64], [0.474, 6.639, 17.523], [0.839, 9.366, 17.325], [4.308, 1.284, 17.6], [6.388, 5.235, 14.381], [0.887, 8.463, 21.008], [3.301, 5.614, 11.635], [9.615, 8.777, 17.263], [5.9, 1.589, 16.674], [5.891, 8.35, 19.123], [6.933, 3.49, 14.009], [7.372, 1.87, 17.542], [8.723, 10.157, 16.992], [8.408, 5.664, 15.932], [8.25, 6.915, 13.566], [10.09, 7.467, 13.669], [7.827, 1.832, 19.69], [10.264, 5.605, 16.224], [10.31, 9.242, 12.956], [7.77, 7.666, 17.681], [8.404, 3.056, 14.655], [1.176, 1.356, 15.7], [7.854, 5.76, 21.449], [5.762, 2.981, 15.465], [5.932, 3.074, 19.401]]}, "run_times": ["melt and quench of 2 cells with the learned potential PET-MAD, 64 runs (173 atoms): 3,276 to 6,754 s each on 4 vCPUs (AMD EPYC).", "r²SCAN relaxation, 128 runs (173 atoms): 110 to 1,056 s each on 16 vCPUs (AMD EPYC, Intel Xeon).", "HSE06 single point, 4 runs (173 atoms): 512 to 878 s each on 16 vCPUs (AMD EPYC, Intel Xeon)."]}